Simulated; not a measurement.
{"formula": "C5H5BBrNO2", "space_group": "P2_1/c", "property": "refractive index and optical absorption", "method": {"name": "r²SCAN+rVV10 by independent particles, moved to HSE06's gap, without excitons, local fields, phonons or spin–orbit coupling", "program": "dft", "known_error": "In our tests on three crystals of molecules or rare-gas atoms the refractive index was 6 to 9% too high, partly because their relaxed cells are denser than the measured ones."}, "notes": ["Local fields, which are strong in a molecule or a molecular ion, would lower the index most along its bonds, and can halve the birefringence, though they hardly changed a carbonate's.", "The onsets rest on HSE06's gap, which is too narrow in such crystals, and leave out excitons, which lower a real edge and so take back much of that error, or reverse it. In our two tests, that gap lay 0.3 and 0.4 eV above the measured edge of absorption.", "Coordinates of k are in the reciprocal axes of the conventional cell.", "The remaining notes are on the crystal's structure and ground state.", "In a crystal of molecules, the gap in r²SCAN+rVV10 was typically 35 to 45% narrower than by G₀W₀ in our tests."], "caution": "The crystal's structure or ground state is in some doubt; see the notes after the results.", "values": {"refractive_index_at_long_wavelengths": 1.78, "electronic_permittivity": 3.15, "refractive_index_at_589_nm": 1.82, "refractive_index_at_589_nm_by_polarisation": {"at 7° from a": 1.65, "nearly perpendicular to the ab plane": 1.87, "along b": 1.93}, "birefringence_at_long_wavelengths": 0.249, "birefringence_at_589_nm": 0.281, "abbe_number": 24, "onset_of_direct_absorption_at_1_per_μm_eV": 4.59, "onset_above_band_gap_eV": 0.09, "onset_of_direct_absorption_at_10_per_μm_eV": 4.78, "direct_absorption_at_589_nm_per_μm": 0, "efficiency_of_an_ideal_solar_cell_0.5_μm_thick_by_direct_absorption_percent": 0.0}, "structure": {"cell": {"a": 7.008, "b": 6.936, "c": 13.747, "beta": 98.91}, "sites": [["C", "4e", 0.1334, 0.0101, 0.3219], ["C", "4e", 0.1753, 0.5474, 0.9198], ["C", "4e", 0.2854, 0.0812, 0.484], ["C", "4e", 0.2998, 0.2085, 0.8502], ["C", "4e", 0.3498, 0.2537, 0.4498], ["H", "4e", 0.0493, 0.5805, 0.7668], ["H", "4e", 0.0922, 0.1857, 0.1649], ["H", "4e", 0.1316, 0.5727, 0.5672], ["H", "4e", 0.3212, 0.0453, 0.5616], ["H", "4e", 0.4366, 0.1468, 0.9983], ["B", "4e", 0.105, 0.7454, 0.9571], ["O", "4e", 0.0309, 0.142, 0.0984], ["O", "4e", 0.1848, 0.6959, 0.5484], ["N", "4e", 0.1932, 0.1764, 0.2873], ["Br", "4e", 0.3904, 0.5205, 0.2957]], "relaxed_in": "r²SCAN+rVV10", "starting_structure": "a measured one from the Crystallography Open Database"}, "ground_state": {"method": "r²SCAN+rVV10", "program": "dft", "energy_above_hull_meV_per_atom": 316, "magnetic_order": "none"}, "notes_on_the_results": {"notes": ["Every transition is moved up by 0.78 eV, which makes the least direct gap 4.51 eV, as in HSE06. That is also its band gap.", "The transition across r²SCAN+rVV10's least direct gap, at the zone-boundary point k = (0.5, 0, 0), is forbidden or nearly so: its Kane energy 2|p|²/m is under 0.01 eV. The first transition at that point whose mean Kane energy is 1 eV or more lies 0.12 eV higher.", "Some polarisation reaches 1 per μm at 4.58 eV, and at 4.85 eV all of them do, a spread of 0.27 eV. The first polarisation lies along b and the last at 43° from c, 90° apart.", "Up to 12 eV, the mean ε₂, smoothed by 0.1 eV, has peaks of 4.3 at 5.3 eV, 2.7 at 5.8 eV, 2.9 at 6.7 eV and 3.1 at 9.6 eV.", "The remaining notes are on the crystal's structure and ground state.", "Its volume ends 7% smaller and its cell's a ends 7% shorter than in the measured structure from which it began. The calculation leaves out thermal and zero-point expansion."]}, "run_times": {"this_property": ["HSE06 single point with band energies (60 atoms, 8 k-points, bands at 4 k-points): 46 s on 16 vCPUs (Intel Xeon).", "r²SCAN+rVV10 single point with independent-particle optics (60 atoms, 24 k-points, 258 bands, k·p interpolation between the k-points): 26 s on 16 vCPUs (AMD EPYC).", "r²SCAN+rVV10 single point with independent-particle optics (60 atoms, 24 k-points, 1 k-point for the optics, 94 empty bands): 17 s on 16 vCPUs (AMD EPYC).", "Together these used 24 vCPU-minutes."]}}